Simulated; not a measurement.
{"formula": "VCo3", "space_group": "P6_3/mmc", "property": "magnetic order and moments", "units": {"net spin moment": "μB per formula unit", "spin moment of V": "μB", "spin moment of Co": "μB"}, "notes": ["An atom's calculated moment is the spin within a sphere whose radius is about 0.4 of its shortest bond. That isn't what is measured: in an ionic crystal it leaves out part of the ion's spin, a tenth in one test. So no difference from a measured moment is worked out.", "A ground state's magnetic order is among collinear orders.", "A ground state's net spin moment is of the spins alone.", "A ground state's spin moment of V is of the spin within an atomic sphere.", "A ground state's spin moment of Co is of the spin within an atomic sphere.", "A hybrid's magnetic order is among a few collinear orders from r²SCAN's search.", "The starting structure is a calculated one from the Materials Project, with 24 atoms in the primitive cell.", "Each ground state has the lowest of a few collinear magnetic orders, which needn't be the real crystal's.", "A method without structure_from relaxed the crystal itself. Its time sums all of its runs on this crystal, with any search of magnetic orders. A method with structure_from starts from that ground state, whose runs its time leaves out, and so does one with relaxed_again_from, which then relaxes the crystal by its own method. Runs on elements and free atoms, which many crystals share, are mostly left out too. Machines differ, so like runs' times can differ severalfold. K-points are counted before symmetry."], "calculated": {"the local density approximation": [{"method": "LDA", "program": "our DFT code", "values": {"magnetic order": "none", "net spin moment": 0.0, "spin moment of V": 0.0, "spin moment of Co": 0.0}, "vCPU_hours": 0.79, "longest_run": "Our DFT code, LDA single point (24 atoms, 147 k-points, spin-polarised, light settings): 35 s on 4 vCPUs (AMD EPYC)"}], "GGAs": [{"method": "AM05", "program": "VASP 6.6.1", "values": {"magnetic order": "none", "net spin moment": 0.0, "spin moment of V": 0.0, "spin moment of Co": 0.0}}, {"method": "BLYP", "program": "our DFT code", "values": {"magnetic order": "none", "net spin moment": 0.0, "spin moment of V": 0.0, "spin moment of Co": 0.0}, "vCPU_hours": 1.0, "longest_run": "Our DFT code, BLYP single point (24 atoms, 147 k-points, spin-polarised, light settings): 59 s on 16 vCPUs (Intel Xeon)"}, {"method": "PBE", "program": "VASP 6.6.1", "values": {"magnetic order": "none", "net spin moment": 0.0, "spin moment of V": 0.0, "spin moment of Co": 0.0}}, {"method": "PBE", "program": "our DFT code", "values": {"magnetic order": "none", "net spin moment": 0.0, "spin moment of V": 0.0, "spin moment of Co": 0.0}, "vCPU_hours": 1.7, "longest_run": "Our DFT code, PBE single point (48 atoms, 72 k-points, spin-polarised, light settings): 2.4 min on 16 vCPUs (AMD EPYC)"}, {"method": "PBEsol", "program": "our DFT code", "values": {"magnetic order": "none", "net spin moment": 0.0, "spin moment of V": 0.0, "spin moment of Co": 0.0}, "vCPU_hours": 1.1, "longest_run": "Our DFT code, PBEsol single point (48 atoms, 72 k-points, spin-polarised, light settings): 55 s on 16 vCPUs (AMD EPYC)"}, {"method": "PBEsol", "program": "VASP 6.6.1", "values": {"magnetic order": "none", "net spin moment": 0.0, "spin moment of V": 0.0, "spin moment of Co": 0.0}}, {"method": "revPBE", "program": "our DFT code", "qualified_as": {"magnetic order": "undecided"}, "values": {"magnetic order": "none", "net spin moment": 0.0, "spin moment of V": 0.0, "spin moment of Co": 0.0}, "vCPU_hours": 1.6, "longest_run": "Our DFT code, revPBE single point (48 atoms, 98 k-points, spin-polarised, light settings): 81 s on 16 vCPUs (AMD EPYC)"}, {"method": "RPBE", "program": "our DFT code", "qualified_as": {"magnetic order": "undecided"}, "values": {"magnetic order": "ferrimagnetic", "net spin moment": 1.84, "spin moment of V": 0.79, "spin moment of Co": 1.0}, "vCPU_hours": 2.9, "longest_run": "Our DFT code, RPBE single point (48 atoms, 98 k-points, spin-polarised, light settings): 4.2 min on 16 vCPUs (AMD EPYC)"}], "GGAs with dispersion forces": [{"method": "BEEF-vdW", "program": "VASP 6.6.1", "qualified_as": {"magnetic order": "undecided"}, "values": {"magnetic order": "ferrimagnetic", "net spin moment": 1.83, "spin moment of V": 0.84, "spin moment of Co": 1.02}}, {"method": "optB86b-vdW", "program": "VASP 6.6.1", "values": {"magnetic order": "none", "net spin moment": 0.0, "spin moment of V": 0.0, "spin moment of Co": 0.0}}, {"method": "optB88-vdW", "program": "VASP 6.6.1", "values": {"magnetic order": "none", "net spin moment": 0.0, "spin moment of V": 0.0, "spin moment of Co": 0.0}}, {"method": "PBE+D3", "program": "our DFT code", "values": {"magnetic order": "none", "net spin moment": 0.0, "spin moment of V": 0.0, "spin moment of Co": 0.0}, "vCPU_hours": 0.94, "longest_run": "Our DFT code, PBE+D3 single point (24 atoms, 147 k-points, spin-polarised, light settings): 54 s on 4 vCPUs (AMD EPYC)"}, {"method": "rev-vdW-DF2", "program": "VASP 6.6.1", "values": {"magnetic order": "none", "net spin moment": 0.0, "spin moment of V": 0.0, "spin moment of Co": 0.0}}, {"method": "revPBE+D3", "program": "our DFT code", "values": {"magnetic order": "none", "net spin moment": 0.0, "spin moment of V": 0.0, "spin moment of Co": 0.0}, "vCPU_hours": 0.97, "longest_run": "Our DFT code, revPBE+D3 single point (48 atoms, 96 k-points, spin-polarised, light settings): 71 s on 16 vCPUs (AMD EPYC)"}, {"method": "rVV10", "program": "VASP 6.6.1", "values": {"magnetic order": "none", "net spin moment": 0.0, "spin moment of V": 0.0, "spin moment of Co": 0.0}}, {"method": "vdW-DF-cx", "program": "VASP 6.6.1", "values": {"magnetic order": "none", "net spin moment": 0.0, "spin moment of V": 0.0, "spin moment of Co": 0.0}}, {"method": "vdW-DF2", "program": "VASP 6.6.1", "values": {"magnetic order": "none", "net spin moment": 0.0, "spin moment of V": 0.0, "spin moment of Co": 0.0}}, {"method": "vdW-DF3-opt2", "program": "VASP 6.6.1", "values": {"magnetic order": "none", "net spin moment": 0.0, "spin moment of V": 0.0, "spin moment of Co": 0.0}}], "meta-GGAs": [{"method": "LAK", "program": "VASP 6.6.1", "qualified_as": {"magnetic order": "undecided", "net spin moment": "in its own antiferromagnetic order"}, "values": {"magnetic order": "antiferromagnetic", "net spin moment": 0.0, "spin moment of V": 1.73, "spin moment of Co": 1.88}}, {"method": "OFR2", "program": "VASP 6.6.1", "values": {"magnetic order": "none", "net spin moment": 0.0, "spin moment of V": 0.0, "spin moment of Co": 0.0}}, {"method": "r²SCAN", "program": "our DFT code", "qualified_as": {"magnetic order": "its energy against the other sort of order wasn't established"}, "notes": ["In our tests r²SCAN made most magnetic metals' net moments too large, a few by over half. A weak moment can be several times too large, and even a large one may not be real."], "values": {"magnetic order": "ferrimagnetic", "net spin moment": 1.88, "spin moment of V": 1.21, "spin moment of Co": 1.2}, "vCPU_hours": 186, "longest_run": "Our DFT code, r²SCAN single point (24 atoms, 147 k-points, spin-polarised, light settings): 27 min on 32 vCPUs (Intel Xeon)"}, {"method": "r²SCAN", "program": "VASP 6.6.1", "qualified_as": {"magnetic order": "undecided"}, "notes": ["In our tests r²SCAN made most magnetic metals' net moments too large, a few by over half. A weak moment can be several times too large, and even a large one may not be real."], "values": {"magnetic order": "ferrimagnetic", "net spin moment": 1.88, "spin moment of V": 1.2, "spin moment of Co": 1.2}}, {"method": "r²SCAN+D3", "program": "our DFT code", "qualified_as": {"magnetic order": "its energy against the other sort of order wasn't established"}, "notes": ["In our tests, without D3, r²SCAN made most magnetic metals' net moments too large, a few by over half. A weak moment can be several times too large, and even a large one may not be real."], "values": {"magnetic order": "ferrimagnetic", "net spin moment": 1.88, "spin moment of V": 1.14, "spin moment of Co": 1.17}, "vCPU_hours": 222, "longest_run": "Our DFT code, r²SCAN+D3 single point (24 atoms, 147 k-points, spin-polarised, light settings): 17 min on 32 vCPUs (Intel Xeon)"}, {"method": "r²SCAN+D4", "program": "our DFT code", "qualified_as": {"magnetic order": "its energy against the other sort of order wasn't established"}, "notes": ["In our tests, without D4, r²SCAN made most magnetic metals' net moments too large, a few by over half. A weak moment can be several times too large, and even a large one may not be real."], "values": {"magnetic order": "ferrimagnetic", "net spin moment": 1.88, "spin moment of V": 1.17, "spin moment of Co": 1.19}, "vCPU_hours": 202, "longest_run": "Our DFT code, r²SCAN+D4 single point (48 atoms, 98 k-points, spin-polarised, light settings): 39 min on 32 vCPUs (AMD EPYC)"}, {"method": "r²SCAN+rVV10", "program": "our DFT code", "qualified_as": {"magnetic order": "its energy against the other sort of order wasn't established"}, "notes": ["In our tests, without rVV10, r²SCAN made most magnetic metals' net moments too large, a few by over half. A weak moment can be several times too large, and even a large one may not be real."], "values": {"magnetic order": "ferrimagnetic", "net spin moment": 1.88, "spin moment of V": 1.16, "spin moment of Co": 1.18}, "vCPU_hours": 202, "longest_run": "Our DFT code, r²SCAN+rVV10 single point (48 atoms, 98 k-points, spin-polarised, light settings): 26 min on 32 vCPUs (AMD EPYC)"}], "hybrid functionals": [{"method": "B3LYP", "program": "our DFT code", "qualified_as": {"magnetic order": "its energy against the other sort of order wasn't established"}, "values": {"magnetic order": "ferrimagnetic", "net spin moment": 3.59, "spin moment of V": 2.33, "spin moment of Co": 1.9}, "vCPU_hours": 382, "longest_run": "Our DFT code, B3LYP relaxation (24 atoms, 50 k-points, spin-polarised, 8 steps): 1.9 h on 32 vCPUs (AMD EPYC)"}, {"method": "HSE06", "program": "our DFT code", "qualified_as": {"magnetic order": "its energy against the other sort of order wasn't established"}, "values": {"magnetic order": "ferrimagnetic", "net spin moment": 4.0, "spin moment of V": 2.43, "spin moment of Co": 2.13}, "vCPU_hours": 241, "longest_run": "Our DFT code, r²SCAN single point (24 atoms, 147 k-points, spin-polarised, light settings): 27 min on 32 vCPUs (Intel Xeon)"}, {"method": "HSEsol", "program": "our DFT code", "qualified_as": {"magnetic order": "its energy against the other sort of order wasn't established"}, "values": {"magnetic order": "ferrimagnetic", "net spin moment": 2.42, "spin moment of V": 2.14, "spin moment of Co": 1.95}, "vCPU_hours": 236, "longest_run": "Our DFT code, r²SCAN single point (24 atoms, 147 k-points, spin-polarised, light settings): 27 min on 32 vCPUs (Intel Xeon)"}, {"method": "PBE0", "program": "our DFT code", "qualified_as": {"magnetic order": "its energy against the other sort of order wasn't established"}, "values": {"magnetic order": "ferrimagnetic", "net spin moment": 2.09, "spin moment of V": 2.41, "spin moment of Co": 1.99}, "vCPU_hours": 321, "longest_run": "Our DFT code, PBE0 relaxation (24 atoms, 50 k-points, spin-polarised, 11 steps): 86 min on 32 vCPUs (AMD EPYC)"}, {"method": "r²SCAN0", "program": "our DFT code", "qualified_as": {"magnetic order": "its energy against the other sort of order wasn't established"}, "values": {"magnetic order": "ferrimagnetic", "net spin moment": 2.05, "spin moment of V": 2.54, "spin moment of Co": 2.15}, "vCPU_hours": 282, "longest_run": "Our DFT code, r²SCAN0 relaxation (24 atoms, 50 k-points, spin-polarised, 9 steps): 51 min on 32 vCPUs (AMD EPYC)"}, {"method": "r²SCANh", "program": "our DFT code", "qualified_as": {"magnetic order": "its energy against the other sort of order wasn't established"}, "values": {"magnetic order": "ferrimagnetic", "net spin moment": 2.22, "spin moment of V": 2.15, "spin moment of Co": 1.76}, "vCPU_hours": 240, "longest_run": "Our DFT code, r²SCANh relaxation (24 atoms, 50 k-points, spin-polarised, 11 steps): 57 min on 32 vCPUs (Intel Xeon)"}]}, "without_a_value": [{"methods": ["HSE06+D3 in our DFT code", "revTPSS in VASP"], "why": "It gave no result. The electrons did not reach self-consistency."}, {"methods": ["r²SCAN in ABINIT"], "why": "It gave no result. Our own script stopped ABINIT's run of band energies, because its log had been silent for 30 minutes. But ABINIT logs only the first k-point of such a run, so it was probably still working. That is listed as an error, though the stop was ours."}, {"methods": ["PBE+U in our DFT code"], "why": "Our set-up doesn't run it: PBE+U's Hubbard U and elements' energies were fitted to oxides, and don't hold in an alloy."}, {"methods": ["SCAN in VASP"], "why": "Our set-up doesn't run it."}, {"methods": ["MS2 in VASP", "r²SCAN-L in VASP"], "why": "It gave no result. It was stopped before it finished."}]}